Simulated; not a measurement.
{"formula": "BaPdP", "space_group": "P2_1/c", "property": "relaxed structure and formation energy", "method": {"name": "r²SCAN+rVV10", "program": "dft"}, "notes": ["The hull is built from a list of measured and predicted phases of these elements, in the same method. Most of those were relaxed by a learned potential and then loosely by DFT, which in a few left the potential's cell as it was.", "In our tests the cohesive energies of 22 transition metals missed by 0.4 eV per atom on average, and a compound carries its elements' errors in proportion.", "The formation energy is relative to bcc Ba, fcc Pd (ferromagnetic in r²SCAN+rVV10, unlike the real metal; the moments lower that metal by about 10 meV per Pd atom) and black P (measured enthalpies usually start from red P or else from white P, which lies higher).", "The relaxed crystal is itself among the listed phases, one from the Materials Project."], "caution": "Some of these results are doubtful; see the notes after them.", "structure": {"cell": {"a": 6.209, "b": 7.78, "c": 7.862, "beta": 128.26}, "sites": [["Ba", "4e", 0.1295, 0.0189, 0.3178], ["Pd", "4e", 0.5002, 0.623, 0.38], ["P", "4e", 0.4258, 0.6741, 0.6378]], "relaxed_in": "r²SCAN+rVV10", "before_relaxation": {"source": "a calculated one from the Materials Project", "space_group": "P2_1/c", "cell": {"a": 6.321, "b": 7.806, "c": 7.893, "beta": 128.17}, "sites": [["Ba", "4e", 0.1318, 0.0199, 0.3175], ["Pd", "4e", 0.4968, 0.6228, 0.3785], ["P", "4e", 0.4261, 0.6734, 0.6376]]}}, "values": {"formation_energy_eV_per_atom": -1.105, "energy_above_hull_meV_per_atom": 9, "cohesive_energy_eV_per_atom": 4.51, "band_gap_eV": 0.2, "gap_is_direct": false, "least_direct_gap_eV": 0.52, "density_g_per_cm3": 6.12, "volume_Å3_per_atom": 24.85, "magnetic_order": "none", "dimensions_of_bonding": 3, "is_polar": false, "nearest_neighbours_Å": {"Pd–P": 2.29, "Ba–Pd": 3.29}, "neighbours": {"Ba": "6 Pd at 3.29 to 3.69 Å, 6 P at 3.30 to 3.96 Å and 5 Ba (1 at 3.62 and 4 at 4.07 to 4.21 Å) [1 more P at 4.38 Å]", "Pd": "3 P (1 at 2.29, 1 at 2.37 and 1 at 2.38 Å), 1 Pd at 2.69 Å and 6 Ba at 3.29 to 3.69 Å", "P": "3 Pd (1 at 2.29, 1 at 2.37 and 1 at 2.38 Å) and 5 Ba at 3.30 to 3.57 Å"}, "lowest_mixture_of_other_formulas": [{"formula": "Ba4Pd5P5", "space_group": "Cmcm", "share_of_atoms": 0.424, "formation_energy_eV_per_atom": -1.015, "structure_is_by_analogy": true}, {"formula": "BaPd3P", "space_group": "I4_1md", "share_of_atoms": 0.303, "formation_energy_eV_per_atom": -0.832, "structure_is_from": "OQMD"}, {"formula": "Ba5P4", "space_group": "Cmce", "share_of_atoms": 0.273, "formation_energy_eV_per_atom": -1.291, "structure_is_from": "the Materials Project"}], "energy_above_that_mixture_meV_per_atom": -70}, "notes_on_the_results": {"notes": ["DFT reaches this structure both by itself and after a learned potential has taken the relaxation's first steps. No distortion of lower symmetry was looked for, except any that an order of spins or orbitals brings, so the crystal may be unstable against one.", "With a gap as narrow as this crystal's, r²SCAN+rVV10 can put the wrong valley lowest, as it does in Ge.", "Through its 6 P, Ba shares a face with 1 Ba, edges with 5 Ba and 6 Pd, and corners with 16 Ba (Ba–P–Ba 98 to 152°) and 6 Pd. Through its 3 P, Pd shares edges with 6 Ba and 1 Pd, and corners with 6 Ba and 4 Pd (Pd–P–Pd 141°).", "The crystal lies 9 meV per atom above another structure of this formula, one built by analogy with a form of BaPtP, in space group P2_13. That structure has a formation energy of −1.114 eV per atom and 23.6 Å³ per atom, and is listed with 12 atoms in its primitive cell. On its own mesh of k-points, that structure's gap is zero in r²SCAN+rVV10.", "No moments survive from a start with parallel spins.", "The band gap is indirect, from a point near k = (0.42, 0.4, −0.02) to the zone-boundary point k = (0.5, 0.5, −0.5). The least direct gap lies at a point near k = (0.4, 0.42, −0.02). Here k is in the reciprocal axes of the conventional cell.", "In r²SCAN+rVV10, a gap as narrow as this crystal's is often half the real one, or less."], "on_the_method": {"known_error": "On compounds with a large volume per atom in our tests, it missed measured formation enthalpies by 0.06 eV per atom and volumes by 1.7% on average. Its competing phases and elements may have used any of our builds. Put on one zero, their energies agreed within 0.13 meV per atom in nine of ten, but about one magnetic run in fifty ended in another state."}}, "run_times": {"relaxation_and_ground_state": ["The learned potential PET-MAD, first guess at the structure, which DFT may not use (12 atoms): 18 s on 4 vCPUs (AMD EPYC).", "r²SCAN+rVV10 single point, 5 runs (12 atoms): from 13 s (36 k-points, spin-polarised) to 31 s (126 k-points) on 4 vCPUs, summing to 1.9 min.", "r²SCAN+rVV10 relaxation, 2 runs (12 atoms): 19 s (36 k-points, 4 steps) and 32 s (60 k-points, 7 steps) on 4 vCPUs (Intel Xeon 6975P-C).", "r²SCAN+rVV10 single point with band energies, 4 runs (12 atoms, 72 k-points): from 24 s (bands at 25 k-points) to 51 s (bands at 163 k-points) on 4 vCPUs (Intel Xeon), summing to 2.4 min.", "Together these used 22 vCPU-minutes."]}}